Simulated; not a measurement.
{"material": "amorphous SiO₂/largely crystalline HfO₂ with an oxide layer of Tc", "family": "dipole layers between amorphous silica and largely crystalline hafnia", "design": {"dopant": "Tc", "codopant": null, "share": 50}, "added_cations_1e14_per_cm2": {"Tc": 7.26}, "method": "Learned potentials made this structure. NEP89 quenched the two films, and PET-MAD relaxed them, and then, with every mass set to 25 u, melted the middle of the stack at 5000 K, held it at 3200 K for 4.5 ps, cooled it to 1400 K in 9 ps and then to 100 K, and relaxed it. r²SCAN at 500 eV (PAW, Γ point, dipole correction) then relaxed it for up to 12 steps, towards 0.12 eV/Å. Atoms tagged 0 stayed where the potentials put them, and those tagged 2 moved as one body. The undoped stacks' and crystalline oxides' values were calculated beforehand in the DFT code, with the same PAW files. A threshold shift is the vacuum step of a blank, which is the same stack with a layer of HfO₂, less this stack's. In trials with Tc alone, no chain of bonds joined the silica to the hafnia in 8 of 11 cells. The shift of such a cell is that of two separate faces with the oxide between them, and not of a bonded gate stack.", "check_against_measurements": "This method missed its check: for six elements, differences between mean shifts were 0.32 V off, where 0.25 was allowed and predicting no change gives 0.44. That supports a large change's direction, and not its size. The other quantities are unchecked. No measured shift was compared for Tc.", "limits": "There is no silicon channel, gate metal or fixed charge, and the layer was put at the interface by hand. The potentials have no explicit long-range electrostatics. PET-MAD's energies favour large dipoles more than r²SCAN's do, so it probably exaggerates differences between layers. The slab's free faces can set its gap. The melt's height is fixed by an assumed volume for each oxide, which the added thickness mostly repeats.", "note": "This is one small glass. Its step scatters from glass to glass by 0.6 to 1.2 V, depending on the layer, so only the mean of many is a prediction. A state's shares are as the DFT code divides it among the atoms, and another division would give other shares.", "zero_of_the_shifts": "The blank only adds HfO₂ to HfO₂, which should shift nothing, yet its vacuum step lies 0.26 ± 0.05 V from that of the stack with no layer, for an unknown cause. So the zero of these shifts is unsure by about that much, and those from the blank were mostly more negative than the measured ones.", "left_out_of_the_mean_because": "the gap was under 0.2 eV", "r2SCAN": {"vacuum_step_hafnia_less_silica_eV": -0.897, "slab_gap_eV": 0.014, "highest_filled_state_shares": {"Si": 0.0, "O": 0.42, "Hf": 0.04, "Tc": 0.54}, "lowest_empty_state_shares": {"Si": 0.0, "O": 0.42, "Hf": 0.04, "Tc": 0.54}, "threshold_shift_V": -1.195, "largest_force_left_eV_per_angstrom": 0.768, "dopants": {"Tc": {"effective_coordination_number": 3.98, "oxygen_bond_angstrom": 1.739, "share_of_its_oxygens_on_Si": 0.06, "share_of_its_oxygens_on_Hf": 0.47}}, "Si_O_Si_bridges": 46, "oxygens_on_one_Si": 4, "O_O_bonds": 1}, "structure_from_the_learned_potentials": {"cell_angstrom": [10.5, 10.5, 33.0], "elements": "Si O Si Si Si O O O O Si O O Si O O O O O Si O O Si O O Si Si O Si O Si O O O O Si O O Si O Si O O O Si Si O Si Si Si O Si O O O Si O O O O O O O O Si O O O O O Si O O O Hf Hf Hf Hf Hf Hf O Hf O Hf O O O O O Hf Hf O O O O Hf O O O Hf O O O O O Hf O O O O Hf Hf Hf Hf O O O O O O O O Hf O Hf O O O Hf O O O O Hf O O O O Hf O Hf O O Hf O O O Tc Tc O O O O Tc O O O Tc O O O O O Tc O O O O O O O Tc O O O O Tc O O O Tc", "tags": "111101100011101111100011001001100010010001111001001111000110010000110111121221211111212122211222211112121211212212112211112112211122112222221222111111111111111111111111111111111111", "positions_angstrom": [[9.332, 8.793, 12.043], [8.686, 10.268, 12.141], [6.654, 7.779, 12.201], [2.666, 7.891, 9.572], [8.864, 7.868, 6.635], [10.061, 2.027, 12.092], [2.232, 7.52, 11.076], [5.533, 2.681, 6.972], [7.373, 4.471, 6.332], [2.384, 2.802, 9.188], [0.341, 8.976, 12.633], [9.268, 3.938, 10.592], [5.075, 5.11, 12.033], [10.433, 10.126, 8.863], [3.206, 9.406, 9.527], [8.675, 1.257, 10.02], [9.365, 8.173, 10.524], [3.218, 1.617, 9.936], [8.085, 7.52, 9.723], [9.747, 3.645, 5.683], [7.304, 3.575, 8.776], [9.928, 2.061, 6.063], [6.062, 6.299, 12.527], [3.699, 7.631, 18.038], [4.35, 5.27, 9.092], [6.373, 3.944, 7.482], [6.784, 8.047, 10.574], [0.784, 9.171, 7.851], [3.167, 4.187, 8.973], [2.244, 6.424, 12.267], [0.697, 4.298, 12.519], [6.188, 0.344, 5.953], [8.029, 0.079, 7.799], [1.421, 7.861, 8.536], [0.078, 3.352, 11.31], [2.064, 2.247, 7.724], [4.922, 0.519, 8.306], [6.088, 2.296, 13.165], [10.311, 8.581, 6.714], [8.949, 4.845, 6.465], [3.718, 6.763, 9.171], [0.891, 5.585, 11.822], [5.636, 8.883, 12.825], [8.513, 4.535, 9.321], [4.072, 0.268, 9.645], [1.906, 10.106, 7.168], [2.13, 1.106, 6.591], [8.684, 1.282, 11.636], [5.07, 1.144, 6.806], [5.334, 5.141, 7.823], [4.676, 10.145, 12.471], [3.088, 9.766, 12.692], [5.002, 0.028, 10.931], [7.955, 5.929, 9.88], [7.746, 10.481, 6.193], [3.649, 1.097, 6.007], [9.071, 6.394, 5.96], [5.194, 4.969, 10.432], [5.091, 1.007, 13.265], [9.815, 1.931, 7.692], [0.899, 1.515, 5.592], [3.802, 7.615, 22.043], [9.45, 4.824, 8.022], [9.256, 0.728, 8.631], [8.181, 7.773, 8.12], [7.981, 8.925, 5.753], [3.533, 5.487, 12.384], [7.375, 2.014, 12.235], [8.751, 1.072, 5.476], [1.82, 8.966, 13.339], [8.183, 7.892, 12.807], [1.117, 3.058, 10.127], [8.809, 5.934, 23.728], [7.037, 8.998, 27.095], [0.258, 4.99, 23.386], [8.787, 6.414, 25.996], [5.284, 1.162, 25.994], [4.017, 8.414, 23.799], [5.285, 6.412, 25.997], [0.091, 8.76, 21.671], [7.359, 9.991, 23.302], [4.067, 8.485, 15.343], [8.357, 2.568, 22.134], [10.224, 3.196, 22.601], [1.784, 10.293, 27.465], [5.381, 9.756, 23.464], [0.04, 5.005, 25.517], [6.885, 10.303, 19.173], [0.036, 9.001, 27.096], [1.785, 6.412, 26.001], [0.032, 10.255, 25.512], [5.935, 3.225, 17.464], [1.526, 1.125, 23.799], [3.533, 10.25, 25.51], [0.036, 3.749, 27.098], [7.036, 2.275, 25.706], [1.783, 2.599, 27.521], [9.407, 3.307, 17.493], [8.894, 7.407, 22.096], [3.977, 1.976, 16.008], [6.16, 7.837, 19.623], [8.787, 7.85, 27.523], [0.395, 3.729, 19.821], [5.285, 10.291, 27.466], [4.138, 7.706, 20.003], [0.036, 7.531, 25.706], [4.64, 9.804, 20.706], [5.786, 6.586, 16.387], [8.783, 10.291, 27.47], [1.672, 7.469, 21.963], [8.787, 1.163, 25.995], [3.536, 8.998, 27.094], [1.62, 2.071, 22.073], [1.785, 7.852, 27.524], [8.404, 6.094, 15.647], [8.756, 0.927, 23.696], [7.037, 10.248, 25.51], [3.535, 7.525, 25.708], [3.932, 1.682, 22.365], [8.936, 8.774, 23.675], [0.035, 6.19, 21.814], [6.7, 5.19, 23.325], [0.035, 2.283, 25.703], [0.924, 10.101, 20.035], [8.558, 7.124, 20.05], [7.036, 7.525, 25.707], [8.782, 5.041, 27.467], [6.916, 5.837, 20.133], [5.141, 1.865, 19.874], [1.261, 9.535, 17.756], [5.286, 2.599, 27.52], [3.532, 4.998, 25.514], [0.169, 10.068, 23.368], [7.938, 8.162, 17.666], [7.033, 4.999, 25.512], [3.534, 2.276, 25.706], [5.283, 5.04, 27.47], [3.534, 3.747, 27.097], [8.787, 2.6, 27.523], [1.783, 1.164, 25.992], [1.701, 6.357, 23.818], [5.286, 7.85, 27.521], [7.036, 3.747, 27.095], [1.785, 5.042, 27.477], [7.248, 3.296, 23.494], [10.127, 6.25, 17.725], [0.485, 9.644, 16.214], [7.817, 8.956, 19.474], [2.125, 7.384, 13.57], [7.55, 5.383, 18.217], [7.609, 4.345, 21.277], [2.529, 6.071, 20.614], [4.999, 0.915, 21.225], [4.878, 5.728, 20.122], [10.044, 8.277, 15.962], [0.352, 1.232, 18.684], [5.633, 2.081, 16.268], [1.994, 8.968, 23.412], [5.27, 6.676, 24.001], [5.389, 3.67, 12.686], [1.624, 9.735, 14.796], [2.216, 8.592, 20.219], [4.188, 7.147, 16.372], [8.55, 2.2, 19.984], [3.327, 3.458, 20.1], [2.299, 0.937, 20.564], [6.692, 1.047, 21.922], [6.202, 0.578, 16.766], [4.88, 4.491, 22.357], [0.044, 0.75, 21.647], [9.902, 2.655, 18.96], [6.976, 6.723, 22.019], [9.483, 9.542, 19.324], [7.822, 9.202, 21.414], [6.535, 2.557, 14.72], [3.541, 4.67, 21.21], [2.107, 4.086, 22.384], [3.175, 5.919, 15.824], [9.957, 0.462, 16.194], [8.542, 6.498, 17.255]]}, "structure_after_r2SCAN": {"cell_angstrom": [10.5, 10.5, 33.0], "elements": "Si O Si Si Si O O O O Si O O Si O O O O O Si O O Si O O Si Si O Si O Si O O O O Si O O Si O Si O O O Si Si O Si Si Si O Si O O O Si O O O O O O O O Si O O O O O Si O O O Hf Hf Hf Hf Hf Hf O Hf O Hf O O O O O Hf Hf O O O O Hf O O O Hf O O O O O Hf O O O O Hf Hf Hf Hf O O O O O O O O Hf O Hf O O O Hf O O O O Hf O O O O Hf O Hf O O Hf O O O Tc Tc O O O O Tc O O O Tc O O O O O Tc O O O O O O O Tc O O O O Tc O O O Tc", "tags": "111101100011101111100011001001100010010001111001001111000110010000110111121221211111212122211222211112121211212212112211112112211122112222221222111111111111111111111111111111111111", "positions_angstrom": [[9.352, 8.755, 12.047], [8.73, 10.24, 12.138], [6.658, 7.774, 12.202], [2.665, 7.889, 9.575], [8.864, 7.868, 6.635], [10.054, 2.02, 12.095], [2.256, 7.497, 11.08], [5.533, 2.681, 6.972], [7.373, 4.471, 6.332], [2.384, 2.802, 9.188], [0.362, 8.913, 12.634], [9.273, 3.937, 10.584], [5.091, 5.084, 12.036], [10.433, 10.126, 8.863], [3.198, 9.407, 9.528], [8.683, 1.249, 10.02], [9.376, 8.149, 10.519], [3.216, 1.616, 9.933], [8.086, 7.515, 9.723], [9.747, 3.645, 5.683], [7.304, 3.575, 8.776], [9.928, 2.061, 6.063], [6.053, 6.297, 12.511], [3.559, 7.287, 18.203], [4.35, 5.27, 9.092], [6.373, 3.944, 7.482], [6.789, 8.052, 10.573], [0.784, 9.171, 7.851], [3.167, 4.187, 8.973], [2.266, 6.391, 12.267], [0.698, 4.289, 12.509], [6.188, 0.344, 5.953], [8.029, 0.079, 7.799], [1.421, 7.861, 8.536], [0.072, 3.336, 11.308], [2.064, 2.247, 7.724], [4.922, 0.519, 8.306], [6.111, 2.265, 13.182], [10.311, 8.581, 6.714], [8.949, 4.845, 6.465], [3.718, 6.763, 9.171], [0.903, 5.566, 11.813], [5.642, 8.88, 12.824], [8.512, 4.535, 9.32], [4.071, 0.267, 9.65], [1.906, 10.106, 7.168], [2.13, 1.106, 6.591], [8.691, 1.252, 11.637], [5.07, 1.144, 6.806], [5.334, 5.141, 7.823], [4.668, 10.134, 12.49], [3.088, 9.74, 12.74], [4.981, 0.021, 10.945], [7.945, 5.925, 9.877], [7.746, 10.481, 6.193], [3.649, 1.097, 6.007], [9.071, 6.394, 5.96], [5.194, 4.945, 10.43], [5.074, 1.003, 13.279], [9.815, 1.931, 7.692], [0.899, 1.515, 5.592], [3.677, 7.391, 22.252], [9.45, 4.824, 8.022], [9.256, 0.728, 8.631], [8.181, 7.773, 8.12], [7.981, 8.925, 5.753], [3.538, 5.43, 12.372], [7.358, 1.956, 12.202], [8.751, 1.072, 5.476], [1.827, 8.912, 13.379], [8.189, 7.867, 12.798], [1.112, 3.05, 10.125], [8.689, 5.672, 23.966], [6.911, 8.722, 27.323], [0.135, 4.729, 23.618], [8.661, 6.138, 26.224], [5.158, 0.886, 26.222], [3.879, 8.158, 24.015], [5.159, 6.136, 26.225], [-0.042, 8.488, 21.913], [7.234, 9.717, 23.537], [4.093, 8.278, 15.59], [8.208, 2.305, 22.382], [10.046, 2.934, 22.906], [1.658, 10.017, 27.693], [5.239, 9.517, 23.66], [-0.086, 4.73, 25.745], [6.66, 9.964, 19.178], [-0.09, 8.725, 27.324], [1.659, 6.136, 26.229], [-0.094, 9.979, 25.74], [6.76, 2.359, 17.604], [1.375, 0.874, 23.993], [3.408, 9.974, 25.738], [-0.09, 3.473, 27.326], [6.911, 1.999, 25.934], [1.657, 2.323, 27.749], [9.646, 3.259, 17.932], [8.759, 7.136, 22.307], [4.435, 1.515, 16.405], [5.976, 7.522, 19.864], [8.661, 7.574, 27.751], [0.486, 3.107, 20.38], [5.159, 10.015, 27.694], [3.968, 7.364, 20.2], [-0.089, 7.255, 25.934], [4.501, 9.549, 20.898], [5.656, 6.219, 16.587], [8.658, 10.016, 27.698], [1.544, 7.197, 22.173], [8.661, 0.887, 26.224], [3.41, 8.722, 27.322], [1.391, 1.842, 22.226], [1.659, 7.576, 27.752], [8.367, 5.809, 15.904], [8.618, 0.654, 23.954], [6.912, 9.972, 25.738], [3.409, 7.249, 25.936], [3.811, 1.371, 22.493], [8.791, 8.498, 23.898], [-0.094, 5.919, 22.044], [6.55, 4.914, 23.543], [-0.091, 2.007, 25.931], [0.708, 9.777, 20.281], [8.421, 6.859, 20.275], [6.91, 7.249, 25.935], [8.656, 4.765, 27.696], [6.799, 5.57, 20.353], [5.056, 1.576, 20.054], [1.089, 9.206, 17.742], [5.16, 2.323, 27.748], [3.406, 4.722, 25.742], [0.045, 9.813, 23.601], [7.818, 7.846, 17.847], [6.907, 4.723, 25.74], [3.409, 2.0, 25.935], [5.158, 4.764, 27.698], [3.408, 3.471, 27.326], [8.661, 2.324, 27.751], [1.657, 0.888, 26.22], [1.577, 6.097, 24.049], [5.16, 7.574, 27.749], [6.91, 3.471, 27.324], [1.659, 4.766, 27.705], [7.08, 3.005, 23.723], [10.086, 6.166, 17.965], [0.372, 9.472, 16.214], [7.621, 8.708, 19.698], [2.166, 7.335, 13.577], [7.507, 5.065, 18.468], [7.494, 4.087, 21.53], [2.407, 5.805, 20.838], [4.922, 0.63, 21.409], [4.75, 5.401, 20.352], [9.843, 8.203, 15.836], [0.194, 0.872, 18.828], [6.119, 1.552, 16.266], [1.857, 8.696, 23.642], [5.148, 6.446, 24.235], [5.45, 3.666, 12.719], [1.592, 9.61, 14.853], [2.048, 8.296, 20.406], [4.098, 6.878, 16.54], [8.464, 2.006, 20.18], [3.181, 3.146, 20.349], [2.055, 0.643, 20.767], [6.596, 0.78, 22.132], [6.723, -0.027, 16.23], [4.759, 4.221, 22.634], [-0.177, 0.473, 21.88], [9.926, 2.344, 19.289], [6.848, 6.444, 22.248], [9.324, 9.274, 19.546], [7.663, 8.961, 21.624], [6.652, 2.446, 14.719], [3.417, 4.368, 21.445], [1.987, 3.8, 22.676], [3.049, 5.744, 15.868], [9.97, 0.381, 16.251], [8.473, 6.224, 17.516]]}, "run_times": ["melt and quench of 2 cells with the learned potential PET-MAD, 64 runs (180 atoms): 2,883 to 8,793 s each on 4 vCPUs (AMD EPYC, Intel Xeon).", "r²SCAN relaxation, 114 runs (180 atoms): 167 to 1,161 s each on 16 vCPUs (AMD EPYC, Intel Xeon).", "HSE06 single point, 4 runs (180 atoms): 916 to 1,909 s each on 16 vCPUs (AMD EPYC, Intel Xeon).", "r²SCAN relaxation (180 atoms): 895 s on 16 vCPUs (AMD EPYC)."]}